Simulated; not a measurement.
{"formula": "ScAl2F9", "space_group": "P-3m1", "property": "electric field gradients and quadrupole couplings", "method": {"name": "r²SCAN", "program": "dft", "known_error": "In our tests on 74 crystals, 83 quadrupole couplings of various elements lay typically 10% from the measured ones, and within 25% four times in five, though small ones can be far off."}, "notes": ["The gradients are for atoms at rest. Vzz is the tensor's principal value of largest size. A coupling is the size of eQVzz/h, for the isotope's tabulated quadrupole moment Q (Stone, IAEA, INDC(NDS)-0833, 2021). A site's number counts its element's sites in the structure's order.", "The remaining notes are on the crystal's structure and ground state.", "The gap of a halide in r²SCAN is typically 25 to 35% too narrow, by our tests."], "values": {"sites": {"Sc": {"Vzz_1e21_V_per_m2": -1.42, "asymmetry": 0.0, "isotope": "45Sc", "quadrupole_coupling_size_MHz": 7.57, "highest_NQR_line_MHz": 1.62}, "Al": {"Vzz_1e21_V_per_m2": 0.137, "asymmetry": 0.0, "Vzz_axis": "along c", "isotope": "27Al", "quadrupole_coupling_size_MHz": 0.485, "highest_NQR_line_MHz": 0.145}, "F1": {"Vzz_1e21_V_per_m2": 13.0, "asymmetry": 0.01}, "F2": {"Vzz_1e21_V_per_m2": 9.26, "asymmetry": 0.01}}}, "structure": {"cell": {"a": 5.269, "c": 6.531}, "sites": [["Sc", "1a", 0, 0, 0], ["Al", "2d", "1/3", "2/3", 0.3471], ["F", "3f", 0.5, 0, 0.5], ["F", "6i", 0.1749, 0.8251, 0.1843]], "relaxed_in": "r²SCAN", "starting_structure": "a calculated one, made by putting other elements into a structure from the Materials Project or the Crystallography Open Database and relaxing it with the learned potential PET-OMat"}, "ground_state": {"method": "r²SCAN", "program": "dft", "energy_above_hull_meV_per_atom": 15, "magnetic_order": "none"}, "notes_on_the_results": {"notes": ["By Löwdin's projections, Al's p orbital along the axis of Vzz holds 0.35 electrons, and the two across it 0.35 each on average. These counts move charge from anions to cations, so they compare only between sites with like neighbours, and to about 0.03 electron. In our tests an imbalance of under 0.2 electron followed the gradient poorly."]}, "run_times": {"this_property": ["r²SCAN single point with electric field gradients (12 atoms, 288 k-points): 9 s on 4 vCPUs (AMD EPYC).", "r²SCAN single point (12 atoms, 288 k-points): 9 s on 4 vCPUs (AMD EPYC).", "Together these used 72 vCPU-seconds."]}}